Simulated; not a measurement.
{"material": "amorphous Si₅₆C₂₆H₁₃N₅ at 2.048 g/cm³", "family": "covalent amorphous films", "design": {"base": "Si", "second": "H", "second_percent": 13, "third": "N", "third_percent": 5, "fourth": "C", "fourth_percent": 26, "packing": 84}, "nominal_atomic_percent": {"C": 26.0, "H": 13.0, "N": 5.0, "Si": 56.0}, "method": "One cell of this glass, which learned potentials quenched from the melt and DFT then relaxed. One cell's values scatter about the glass's. Springs hindered gas molecules from forming while it was hot, and where there is Si they also hinder any O from bonding to C or H. The density is an input. So fast a quench leaves far more dangling bonds than a real film has, and the composition may really crystallise or unmix. VASP then calculated the cells in r²SCAN+rVV10 at one k-point, without spin. A cell counts as relaxed if no force is over 0.15 eV/Å. A learned potential proposes how the ions follow a strain or a field, and directions in which it slides are pinned. That can leave one cell's modulus a fifth too high. The moduli are Voigt's averages, an upper bound. Neighbours are counted within 0.4 Å of the sum of their covalent radii but not across four-membered rings, and their means are over the atoms other than hydrogen. The mean bond length averages each kind of bond's median, and leaves out bonds to hydrogen. The formation energy is from the elements' crystals and molecules, whose runs had their own cutoff and k-meshes, with no correction. The electrons' responses are plain r²SCAN's. The spectrum is of independent electrons on a finer mesh, with the empty bands raised by HSE06's shift. The index is at 633 nm, from ε∞ in a finite field, with that spectrum's dispersion. A defect's absorption can pull a cell's index below √ε∞.", "check_against_measurements": {"summary": "Against measurements on deposited films, at their measured densities, this method's mean error, and its root-mean-square error in a change, were: Young's modulus 15% high and 31% (9 cases, and 4 with no value); index 31% high and 76% (10 cases, and 7 with no value); dielectric constant κ 4% low and 23% (13 cases, and 1 with no value). Over amorphous materials of all sorts, they were 1% high and 2% for 50 bond lengths, and 1% high and 13% for 53 coordination numbers. The index did no better than predicting no change. No formation energy or thermal conductivity was compared.", "properties": {"Young's modulus": {"bar": "missed, with an error in a change of 31%, against a bar of 22% and 143% for predicting no change", "least_change_taken_as_resolved": "37%"}, "dielectric constant κ": {"bar": "missed, with an error in a change of 23%, against a bar of 15% and 40% for predicting no change", "least_change_taken_as_resolved": "27%"}, "mean bond length": {"bar": "missed, with an error in a change of 2.7% among films, against a bar of 2% and 22% for predicting no change", "least_change_taken_as_resolved": "4%"}, "mean coordination number": {"bar": "missed, with an error in a change of 13% (15% among films), against a bar of 10% and 69% for predicting no change", "least_change_taken_as_resolved": "17%"}}, "failed": {"refractive index": "an error in a change of 76%, against a bar of 3.5% and 18% for predicting no change"}}, "atoms_in_the_cell": {"C": 29, "H": 14, "N": 6, "Si": 62}, "density_g_per_cm3": 2.048, "youngs_modulus_gpa": 99.623, "mean_coordination": 3.876, "mean_bond_length_angstrom": 2.03, "formation_energy_ev_per_atom": 0.162, "pressure_gpa": -2.166, "bulk_modulus_gpa": 56.676, "shear_modulus_gpa": 41.267, "hse06_gap_between_levels_at_gamma_ev": 0.586, "failures": ["It gave no response to a field. Its gap in r²SCAN is under 0.25 eV, which is too narrow for a finite field."], "structure_from_the_learned_potential": {"cubic_cell_side_angstrom": 12.105, "positions_angstrom": {"C": [[6.247, 6.63, 2.602], [9.264, 6.08, 1.427], [8.691, 6.714, 10.493], [3.611, 6.672, 4.305], [7.71, 8.385, 7.081], [6.606, 4.961, 0.038], [6.935, 3.616, 3.123], [7.934, 3.258, 5.928], [10.841, 2.452, 5.489], [9.517, 3.808, 11.497], [8.754, 5.862, 7.2], [0.048, 7.12, 1.91], [5.626, 8.698, 4.999], [2.946, 8.666, 6.639], [6.232, 5.671, 5.505], [8.406, 10.066, 4.325], [9.983, 3.189, 2.47], [10.319, 8.335, 5.917], [8.957, 5.816, 4.186], [3.14, 9.745, 3.606], [11.486, 5.609, 6.367], [8.213, 0.239, 6.274], [11.906, 4.808, 3.566], [11.623, 7.249, 11.47], [10.598, 7.549, 8.683], [6.287, 5.98, 8.658], [0.911, 7.669, 4.73], [10.814, 9.436, 3.223], [0.177, 4.452, 0.648]], "H": [[5.678, 9.687, 2.451], [4.714, 4.419, 1.888], [10.358, 0.588, 7.85], [6.54, 2.175, 11.434], [1.428, 2.437, 5.989], [4.175, 0.353, 2.469], [8.711, 11.752, 10.186], [0.337, 2.04, 3.254], [1.443, 10.106, 8.554], [1.866, 5.888, 9.769], [11.088, 11.608, 9.957], [8.844, 2.966, 11.307], [4.327, 2.54, 8.655], [7.895, 1.713, 1.338]], "N": [[9.868, 9.519, 10.956], [6.018, 11.485, 4.223], [9.633, 10.295, 8.181], [1.624, 5.256, 10.525], [8.441, 1.135, 3.854], [10.848, 11.164, 5.747]], "Si": [[0.071, 5.497, 11.221], [7.719, 11.776, 4.515], [9.736, 11.616, 7.048], [5.34, 2.783, 3.958], [2.985, 6.34, 2.536], [6.954, 7.26, 9.935], [10.06, 9.599, 0.61], [3.353, 1.045, 3.528], [1.78, 11.209, 3.568], [10.611, 7.286, 0.941], [2.716, 6.918, 7.581], [2.918, 5.498, 5.632], [6.478, 0.542, 7.075], [0.058, 6.782, 7.787], [7.048, 6.497, 7.045], [6.958, 4.188, 8.918], [8.288, 2.351, 2.614], [4.461, 5.887, 9.201], [8.795, 4.023, 7.402], [6.438, 9.134, 8.313], [5.465, 6.892, 4.332], [9.532, 6.022, 8.913], [0.603, 5.726, 4.989], [6.39, 2.902, 7.05], [11.397, 2.97, 3.745], [10.269, 7.898, 10.44], [4.788, 8.716, 6.754], [0.077, 8.257, 3.248], [0.053, 2.868, 8.64], [9.826, 10.841, 9.836], [1.786, 3.536, 10.206], [6.129, 3.532, 10.982], [8.497, 5.394, 11.908], [10.615, 4.188, 9.97], [0.502, 11.543, 5.709], [9.858, 6.441, 5.783], [10.184, 9.836, 4.862], [0.745, 5.433, 2.094], [5.153, 0.659, 5.044], [5.094, 10.04, 3.765], [7.56, 4.598, 4.67], [0.059, 8.379, 6.216], [8.949, 9.202, 2.689], [4.859, 7.313, 1.423], [12.001, 10.355, 1.958], [2.693, 8.25, 4.767], [7.349, 9.046, 5.429], [0.807, 8.357, 0.698], [1.548, 9.906, 7.078], [6.147, 4.819, 1.889], [4.08, 3.564, 9.718], [0.92, 2.7, 0.228], [10.056, 5.031, 2.877], [8.956, 1.8, 5.423], [11.037, 3.858, 6.826], [2.984, 8.656, 1.95], [10.764, 3.306, 0.715], [8.164, 6.936, 2.744], [4.919, 4.249, 5.762], [9.559, 8.661, 7.571], [0.223, 1.675, 6.457], [5.446, 6.434, 11.466]]}}, "structure_relaxed_by_dft": {"cubic_cell_side_angstrom": 12.105, "positions_angstrom": {"C": [[6.22, 6.643, 2.584], [9.245, 6.06, 1.416], [8.714, 6.726, 10.497], [3.595, 6.68, 4.29], [7.718, 8.403, 7.06], [6.58, 4.981, 0.019], [6.919, 3.624, 3.11], [7.905, 3.269, 5.913], [10.789, 2.461, 5.487], [9.512, 3.806, 11.479], [8.758, 5.881, 7.204], [0.009, 7.077, 1.949], [5.617, 8.707, 4.994], [2.943, 8.69, 6.617], [6.224, 5.684, 5.499], [8.411, 10.058, 4.314], [9.962, 3.176, 2.463], [10.333, 8.356, 5.928], [8.944, 5.851, 4.179], [3.115, 9.776, 3.564], [11.47, 5.622, 6.369], [8.187, 0.246, 6.275], [11.888, 4.763, 3.586], [11.656, 7.262, 11.499], [10.611, 7.555, 8.677], [6.3, 5.946, 8.676], [0.897, 7.649, 4.764], [10.843, 9.451, 3.229], [0.173, 4.451, 0.665]], "H": [[5.658, 9.707, 2.446], [4.677, 4.4, 1.864], [10.349, 0.606, 7.872], [6.511, 2.187, 11.487], [1.389, 2.497, 6.008], [4.271, 0.319, 2.442], [8.999, 11.892, 10.21], [0.284, 1.945, 3.282], [1.441, 10.135, 8.526], [1.889, 5.851, 9.775], [11.343, 11.463, 9.846], [8.85, 2.957, 11.258], [4.354, 2.563, 8.672], [7.869, 1.709, 1.308]], "N": [[9.937, 9.543, 10.964], [6.01, 11.488, 4.27], [9.631, 10.309, 8.188], [1.65, 5.245, 10.556], [8.413, 1.131, 3.836], [10.828, 11.194, 5.747]], "Si": [[0.083, 5.481, 11.237], [7.719, 11.781, 4.522], [9.711, 11.649, 7.054], [5.303, 2.787, 3.928], [2.925, 6.377, 2.528], [6.97, 7.26, 9.943], [10.093, 9.63, 0.608], [3.445, 1.096, 3.442], [1.775, 11.284, 3.55], [10.59, 7.26, 0.954], [2.746, 6.923, 7.563], [2.909, 5.497, 5.634], [6.446, 0.499, 7.202], [0.078, 6.754, 7.821], [7.03, 6.483, 7.051], [6.952, 4.128, 8.891], [8.269, 2.342, 2.589], [4.461, 5.876, 9.215], [8.779, 4.025, 7.384], [6.392, 9.076, 8.299], [5.45, 6.893, 4.321], [9.535, 6.029, 8.914], [0.593, 5.692, 5.0], [6.339, 2.868, 7.001], [11.363, 2.924, 3.741], [10.31, 7.9, 10.437], [4.775, 8.59, 6.746], [0.016, 8.175, 3.313], [0.088, 2.911, 8.61], [9.986, 10.856, 9.815], [1.767, 3.506, 10.257], [6.099, 3.524, 10.98], [8.49, 5.379, 11.898], [10.625, 4.191, 9.958], [0.483, 11.572, 5.696], [9.853, 6.465, 5.785], [10.187, 9.85, 4.875], [0.721, 5.38, 2.112], [5.154, 0.679, 5.117], [5.085, 10.065, 3.774], [7.555, 4.608, 4.66], [0.074, 8.368, 6.27], [8.986, 9.209, 2.69], [4.817, 7.315, 1.404], [12.0, 10.348, 1.983], [2.667, 8.261, 4.747], [7.334, 9.078, 5.431], [0.8, 8.253, 0.724], [1.57, 9.957, 7.051], [6.117, 4.824, 1.877], [4.049, 3.564, 9.747], [0.954, 2.655, 0.302], [10.036, 5.009, 2.868], [8.924, 1.805, 5.414], [11.014, 3.866, 6.823], [2.937, 8.667, 1.929], [10.785, 3.26, 0.692], [8.154, 6.937, 2.716], [4.907, 4.263, 5.748], [9.557, 8.678, 7.572], [0.188, 1.702, 6.456], [5.417, 6.459, 11.445]]}}, "run_times": ["melt and quenches on learned NEPs in LAMMPS, and an anneal on PET-MAD-S 1.6, 6 runs (109 to 112 atoms): 2,780 to 6,064 s each on 4 vCPUs (AMD EPYC, Intel Xeon).", "r²SCAN+rVV10 relaxation in VASP, 5 runs (111 to 112 atoms): 785 to 1,729 s each on 16 vCPUs (AMD EPYC, Intel Xeon).", "r²SCAN response to a field in VASP, 2 runs (111 to 112 atoms): 937 to 3,113 s each on 16 vCPUs (AMD EPYC, Intel Xeon).", "r²SCAN response to a field in VASP (again, by damped steps, as the Born charges had missed their sum rule) (111 atoms): 5,376 s on 16 vCPUs (AMD EPYC).", "r²SCAN+rVV10 force constants in VASP, 2 runs (111 to 112 atoms): 782 to 1,341 s each on 16 vCPUs (AMD EPYC, Intel Xeon).", "r²SCAN+rVV10 elastic constants in VASP, 5 runs (111 to 112 atoms): 1,649 to 2,069 s each on 16 vCPUs (AMD EPYC).", "HSE06 levels in VASP, 4 runs (111 to 112 atoms): 130 to 164 s each on 16 vCPUs (AMD EPYC).", "r²SCAN optical spectrum in VASP, 4 runs (111 to 112 atoms): 666 to 824 s each on 16 vCPUs (AMD EPYC).", "r²SCAN response to a field in VASP, with no result, 2 runs: 57 to 137 s each on 16 vCPUs (AMD EPYC, Intel Xeon)."]}